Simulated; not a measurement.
{"fragment": "OH", "formula": "HO", "covered_by": "CH2CHCH2*, 2 in the cell, or 1.8 a nm²", "face": "Ir(211)", "about": "Part of a network of reactions for the thermal atomic layer deposition of Ir on itself. The slab was cut from the crystal at rev-vdW-DF2's lattice (a = 3.859 Å), and is 8.5 Å thick, with its lowest 50% of atoms held. It has (111) terraces three atoms wide, between (100) steps. In rev-vdW-DF2's tests of this slab with Cl, CO and an adatom, a finer k-mesh than the energies' moved an energy of adsorption by up to 0.008 eV (0.4%), a wider cell (where the site was the same) by 0.009 eV (0.5%), and more held layers by 0.02 eV (1.2%), where the percentages are of those energies' mean size.", "method": "Plane-wave PAW DFT in our DFT code. rev-vdW-DF2 made the structures and vibrations, from starts that learned potentials proposed, and r²SCAN+rVV10, optB88-vdW and RPBE are single points on those structures. optB88-vdW is close kin to rev-vdW-DF2, so their agreement shows little. RPBE has no dispersion, so it binds large fragments too weakly, to the slab and to each other. A star marks what is adsorbed. Energies are electronic, with no zero-point energy unless they say so. PET-MAD ran with D3 dispersion. The slab is Ir72, with its lowest 36 atoms held, in a cell of 1.09 nm² by 25 Å, with a dipole correction. Its k-mesh is 2×2 shifted for structures and 3×3 shifted for energies, which are extrapolated from a Gaussian smearing of 0.2 eV. Each energy had a search for lower electronic states. rev-vdW-DF2's also tested for a magnet, and the other methods have spin only where it found one. In a bond or a structure the slab's atoms are marked (s) and the layer's (l), and z is from the slab's highest atom under the layer alone. Atoms count as bonded within 1.22 times the sum of their covalent radii plus 0.1 Å, and hollows of different stacking aren't told apart. Wavenumbers are with the slab held still, so by the reduced mass the stretch of a bond to one of its atoms is too low, by up to about half where that atom is much the lighter. The layer is held still too, so the stretch of a heavy atom's bond to one of its light atoms can be several times too low. The layer's copies are spectators, and whatever the equation names is added to them. Every structure has that same count, which stay whole on the slab but are arranged anew, and its energy is taken against the layer alone, as its own search arranged it, which needn't be the lowest way. What is added can squeeze the spectators into the rest of a small cell, which can cost more than on a wide face at this coverage. Only a metal atom that is added, bare or in a complex, may bond to spectators, and not if one of its ligands is their like. Any other bond to one counts as another species, and so as another step. Whether such a layer would form, or last at a process's temperature, isn't tested here.", "the_layer_alone_in_rev-vdW-DF2": {"copies_by_their_bonds": {"C to 1 Ir (×2); C to 2 Ir": 2}}, "known_errors": ["Against 9 binding energies of H, O and small molecules on Ru, Rh and Ir, derived from measurements, the mean absolute error was 0.33 eV (29% of the mean size) in rev-vdW-DF2, 0.49 (43%) in r²SCAN+rVV10, 0.33 (29%) in optB88-vdW and 0.29 (25%) in RPBE. In rev-vdW-DF2, all of them were too strong. RPBE's error is mostly that of NH₃ and two alkanes, which it binds too weakly or not at all. In rev-vdW-DF2, 7 differences between them of over 0.2 eV (0.61 on average) were 25% off, and 100% had the right sign. So rev-vdW-DF2 missed our pass mark (0.2 eV and 25%, with differences under 50% off and 85% right in sign). Trends between faces are barely tested. No measured case had a halogen, a precursor or a large ligand, or was on Mo or a compound.", "That check is of clean faces. Among spectators only two values were checked, water's binding among O on Ru and CO's barrier to burning among O on Rh (with 0.44 of a layer, against the measured 0.5), and the mean absolute error was 0.18 eV (20% of the mean size) in rev-vdW-DF2, 0.33 (37%) in r²SCAN+rVV10, 0.18 (21%) in optB88-vdW and 0.27 (30%) in RPBE. These are too few for a pass.", "A lower arrangement may exist. A fragment that is no step's reactant has seldom had such a start.", "Of 161 random states and tops on covered faces, a search twice as long from another seed found one lower by over 0.1 eV for 29 (18%), by 1.12 eV at most, and only a higher one for 25. It found one for 1 of the 2 that had none.", "In 14 random cases with no spin in the narrower cells, VASP's r²SCAN+rVV10 gave the saddles' heights over their two ends within 0.008 eV of this program's on average (1.0% of their mean size), and 0.04 eV at worst."], "search": "The learned potential PET-MAD relaxed 68 starts, and then 32 changes to the lowest. Some were set aside, as it bonded to a spectator (4 starts). Another learned potential relaxed the lowest again. DFT relaxed 5 of the proposed structures.", "reaction": "H2O(g) → OH* + 0.5 H2(g)", "its_energy_eV": {"covered": {"rev-vdW-DF2": -0.56, "r²SCAN+rVV10": -0.67, "optB88-vdW": -0.6, "RPBE": -0.14, "range": "0.53 eV, 108% of their mean size (0.11 eV without RPBE)", "signs": "agree"}, "clean": {"rev-vdW-DF2": -0.68, "r²SCAN+rVV10": -0.83, "optB88-vdW": -0.71, "RPBE": -0.3}}, "rise_from_the_clean_face_eV": {"rev-vdW-DF2": 0.12, "r²SCAN+rVV10": 0.16, "optB88-vdW": 0.1, "RPBE": 0.15, "range": "0.06 eV, 45% of their mean size (0.06 eV without RPBE)", "signs": "agree"}, "in_rev-vdW-DF2": {"bonded": "O to 2 Ir", "bonded_on_the_clean_face": "O to 2 Ir", "bonds_to_the_slab_Å": {"O1–Ir(s)": [2.13, 2.13]}, "own_bonds_Å": {"O1–H2": 0.98}, "bader_charge_e": -0.43, "bader_charges_e": {"O1": -0.98, "H2": 0.55}, "work_function_eV": {"the_layer_alone": 4.35, "with_it": 4.44}, "wavenumbers_cm-1": "97 252 422 736 767 3579", "to_the_nearest_spectators_Å": ["O1–H(l) 3.17", "O1–H(l) 3.34"], "structure_Å": "O1 0.00 0.00 1.56; H2 0.61 0.75 1.71; Ir(s) -1.30 0.54 -0.04; Ir(s) 0.80 -1.16 -0.03; H(l) -2.45 1.75 2.56; H(l) 2.59 -1.88 2.51"}, "run_times": ["a search for a fragment's layers with the learned potential PET-MAD (136 atoms): 4,141 s on 16 vCPUs (AMD EPYC).", "anneals by molecular dynamics, and relaxations with a learned potential, and not DFT (88 atoms): 62 s on one shared H100.", "relaxations with a learned potential, and not DFT, 2 runs (88 to 90 atoms): 1 to 2 s each on one shared H100.", "rev-vdW-DF2 relaxation of a slab in our DFT code, 9 runs (88 to 90 atoms): 108 to 250 s each on 16 vCPUs (AMD EPYC, Intel Xeon).", "rev-vdW-DF2 single point on a slab in our DFT code, with a search for lower electronic states, 4 runs (88 to 90 atoms): 65 to 674 s each on 16 vCPUs (AMD EPYC, Intel Xeon).", "a search for a fragment's poses with the learned potential PET-MAD (74 atoms): 89 s on 16 vCPUs (AMD EPYC).", "a search for a fragment's poses among spectators with the learned potential PET-MAD (90 atoms): 444 s on 16 vCPUs (AMD EPYC).", "r²SCAN+rVV10 single point on a slab in our DFT code, with a search for lower electronic states, 2 runs (88 to 90 atoms): 243 to 254 s each on 16 vCPUs (AMD EPYC).", "optB88-vdW single point on a slab in our DFT code, with a search for lower electronic states, 2 runs (88 to 90 atoms): 63 to 123 s each on 16 vCPUs (AMD EPYC, Intel Xeon).", "RPBE single point on a slab in our DFT code, with a search for lower electronic states, 2 runs (88 to 90 atoms): 40 to 44 s each on 16 vCPUs (AMD EPYC).", "rev-vdW-DF2 force constants of an adsorbate by finite differences in our DFT code (90 atoms): 191 s on 16 vCPUs (AMD EPYC)."]}